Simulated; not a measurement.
{"formula": "CoNiPd", "space_group": "C2/m", "property": "electric field gradients and quadrupole couplings", "method": {"name": "r²SCAN", "program": "our DFT code", "known_error": "In our tests on 74 crystals, none a known magnet or with a U, 83 quadrupole couplings lay typically 10% from the measured ones, but small ones can be far off, and in four salts with nearly degenerate d orbitals Fe's Mössbauer splittings were mostly 1.6 to 3 times too large."}, "notes": ["The gradients are for atoms at rest. Vzz is the tensor's principal value of largest size. A coupling is the size of eQVzz/h, for the isotope's tabulated quadrupole moment Q (Stone, IAEA, INDC(NDS)-0833, 2021).", "The gradient at Pd is what is left of large parts that cancel. In our repeats of gradients over 0.3 × 10²¹ V/m² that passed our other checks, our DFT code's and VASP's sizes differed by over a quarter at 3 of 36 sites of Pd and 12 of 55 of Pt.", "The gradient at Ni is less sure than the known error says. In our repeats of gradients over 0.3 × 10²¹ V/m² that passed our other checks, our DFT code's and VASP's sizes differed by over a quarter at 17 of 48 sites of Ni and 12 of 44 of Ir, against 4% of all others.", "The gradients are those of the magnetic state, whose order, uneven filling of the orbitals or slight distortion can give a site a gradient or an asymmetry that the structure's symmetry forbids. Where it makes a site's atoms differ, the largest is given. An NQR line leaves out the hyperfine field of that order, which would split it.", "The remaining notes are on the crystal's structure and ground state.", "r²SCAN puts the magnetic metals Cr, Fe and Co too low in energy beside many of their compounds, so one that has been made can seem unstable, most of all where that element is among its competing phases.", "r²SCAN can give a metal moments that are too large, or that the real one lacks, and can choose the wrong order."], "caution": "Some of these results are doubtful; see the notes after them.", "values": {"sites": {"Co": {"Vzz_1e21_V_per_m2": 2.43, "asymmetry": 0.55, "Vzz_axis": "along c (towards a neighbouring Co)", "isotope": "59Co", "quadrupole_coupling_size_MHz": 24.7, "highest_NQR_line_MHz": 5.13}, "Ni": {"Vzz_1e21_V_per_m2": -1.64, "asymmetry": 0.64, "isotope": "61Ni", "quadrupole_coupling_size_MHz": 6.41, "highest_NQR_line_MHz": 3.42}, "Pd": {"Vzz_1e21_V_per_m2": -1.93, "asymmetry": 0.96, "isotope": "105Pd", "quadrupole_coupling_size_MHz": 30.9, "highest_NQR_line_MHz": 8.22}}}, "structure": {"cell": {"a": 11.09, "b": 2.604, "c": 5.231, "beta": 104}, "sites": [["Co", "4i", 0.0004, 0, 0.2187], ["Ni", "4i", 0.3351, 0, 0.9194], ["Pd", "4i", 0.343, 0, 0.4164]], "relaxed_in": "r²SCAN", "starting_structure": "a calculated one from the Alexandria database"}, "ground_state": {"method": "r²SCAN", "program": "our DFT code", "energy_above_hull_meV_per_atom": 51, "magnetic_order": "ferromagnetic"}, "notes_on_the_results": {"notes": ["By Löwdin's projections, Co's d orbitals hold 7.67 electrons, and dxy + dx²−y² − (dxz + dyz)/2 − dz² is +0.08, with z along the axis of Vzz. These counts move charge from anions to cations, so they compare only between sites with like neighbours, and to about 0.03 electron. A positive imbalance makes Vzz more positive, but uneven p orbitals, which aren't counted, often outweigh it.", "At Ni and Pd, a coarser mesh of k-points may change the gradient by up to a quarter, or by 0.04 × 10²¹ V/m² where it is small.", "Where the asymmetry is near 1, Vzz's sign and axis say little."]}, "run_times": {"this_property": ["Our DFT code, r²SCAN single point with electric field gradients, 2 runs (6 atoms, spin-polarised): 92 s (2,916 k-points) and 3.9 min (5,616 k-points) on 16 vCPUs (AMD EPYC).", "Our DFT code, r²SCAN single point (6 atoms, 1,280 k-points, spin-polarised): 72 s on 16 vCPUs (AMD EPYC).", "Together these used 1.8 vCPU-hours."]}}